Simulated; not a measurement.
{"formula": "C12H8Cu2N4S3", "space_group": "P2/c", "property": "relaxed structure and formation energy", "method": {"name": "r²SCAN+rVV10", "program": "dft", "known_error": "On molecular and organic crystals with hydrogen in our tests, none with a Hubbard U, it put 14 formation energies 0.1 eV per atom below their measured enthalpies, and made volumes 5% too small, on average. Its competing phases and elements may have used any of our builds. Put on one zero, their energies agreed within 0.13 meV per atom in nine of ten, but about one magnetic run in fifty ended in another state."}, "notes": ["The hull is built from a list of measured and predicted phases of these elements, in the same method. Most of those were relaxed by a learned potential and then loosely by DFT, which in a few left the potential's cell as it was.", "In our tests the cohesive energies of 22 transition metals missed by 0.4 eV per atom on average, and a compound carries its elements' errors in proportion.", "The formation energy leaves out zero-point energy, which matters with so much hydrogen.", "An organic compound can lie far above the hull and still keep, since its bonds change only over high barriers.", "The groups are judged by their atoms' distances, and leave out bonds to metals.", "A label such as C1 counts that element's sites, in the structure's order.", "The formation energy is relative to fcc Cu, graphite, N₂ molecules, H₂ molecules and orthorhombic S₈.", "Our list of phases has no other structure of this formula, so none was compared.", "r²SCAN+rVV10 puts Cu's and Ag's filled d levels too high, so such a compound's gap is typically 0.6 to 1.1 eV too narrow, and can close."], "structure": {"cell": {"a": 8.961, "b": 5.658, "c": 14.464, "beta": 105.74}, "sites": [["Cu", "4g", 0.3716, 0.106, 0.0117], ["C", "4g", 0.0432, 0.1271, 0.653], ["C", "4g", 0.1043, 0.3404, 0.6955], ["C", "4g", 0.1296, 0.0052, 0.1061], ["C", "4g", 0.25, 0.4105, 0.6882], ["C", "4g", 0.3272, 0.2672, 0.6389], ["C", "4g", 0.3382, 0.4064, 0.4236], ["N", "4g", 0.2693, 0.0622, 0.5976], ["N", "4g", 0.3209, 0.4066, 0.954], ["H", "4g", 0.0702, 0.0649, 0.845], ["H", "4g", 0.0852, 0.1712, 0.072], ["H", "4g", 0.3029, 0.426, 0.2201], ["H", "4g", 0.4402, 0.3176, 0.6314], ["S", "2e", 0, 0.4669, 0.25], ["S", "4g", 0.3678, 0.1445, 0.3826]], "relaxed_in": "r²SCAN+rVV10", "before_relaxation": {"source": "a measured one from the Crystallography Open Database", "space_group": "P2/c", "cell": {"a": 9.201, "b": 5.725, "c": 14.876, "beta": 104.86}, "sites": [["Cu", "4g", 0.37, 0.1103, 0.0159], ["C", "4g", 0.0451, 0.1228, 0.6538], ["C", "4g", 0.1043, 0.3292, 0.6982], ["C", "4g", 0.1284, 0.0058, 0.108], ["C", "4g", 0.2445, 0.392, 0.6928], ["C", "4g", 0.322, 0.2544, 0.6438], ["C", "4g", 0.3375, 0.4057, 0.4274], ["N", "4g", 0.2661, 0.056, 0.6013], ["N", "4g", 0.3217, 0.4151, 0.9579], ["H", "4g", 0.0505, 0.0733, 0.8446], ["H", "4g", 0.0875, 0.1443, 0.0798], ["H", "4g", 0.2885, 0.4725, 0.2221], ["H", "4g", 0.417, 0.3023, 0.6404], ["S", "2e", 0, 0.4795, 0.25], ["S", "4g", 0.3669, 0.1465, 0.3863]]}}, "values": {"formation_energy_eV_per_atom": 0.066, "energy_above_hull_meV_per_atom": 256, "cohesive_energy_eV_per_atom": 5.03, "band_gap_eV": 1.42, "gap_is_direct": true, "least_direct_gap_eV": 1.42, "density_g_per_cm3": 2.03, "volume_Å3_per_atom": 12.17, "magnetic_order": "none", "covalent_groups_of_non_metals_per_formula_unit": {"C10H8N2S": 1, "CNS": 2}, "dimensions_of_bonding": 2, "is_polar": false, "nearest_neighbours_Å": {"C–H": 1.08, "C–N": 1.17, "C–C": 1.38, "C–S": 1.64, "Cu–N": 1.89}, "neighbours": {"Cu": "2 N at 1.89 and 1.98 Å (128° apart), 2 S at 2.34 and 2.43 Å and 1 Cu at 2.70 Å [CuN₂S₂ tetrahedron, angles 100 to 128°]", "C1 and C4": "1 H at 1.08 Å and 2 C at 1.38 to 1.40 Å (C–C–C 119°)", "C2": "2 C at 1.40 Å (118° apart) and 1 S at 1.76 Å", "C3 and C5": "1 H at 1.09 Å, 1 N at 1.34 to 1.35 Å and 1 C at 1.38 Å (N–C–C 123°)", "C6": "1 N at 1.17 Å and 1 S at 1.64 Å (N–C–S 178°)", "N1": "2 C at 1.34 and 1.35 Å (117° apart) and 1 Cu at 1.98 Å", "N2": "1 C at 1.17 Å and 1 Cu at 1.89 Å (C–N–Cu 159°)", "H1, H2, H3 and H4": "1 C at 1.08 to 1.09 Å", "S1": "2 C at 1.76 Å (103° apart)", "S2": "1 C at 1.64 Å and 2 Cu at 2.34 and 2.43 Å"}, "lowest_mixture_of_other_formulas": [{"formula": "C", "share_of_atoms": 0.368}, {"formula": "C3H6N6", "space_group": "P2_1/c", "share_of_atoms": 0.23, "formation_energy_eV_per_atom": -0.23}, {"formula": "(NH4)2S", "space_group": "Fm-3m", "share_of_atoms": 0.221, "formation_energy_eV_per_atom": -0.377, "structure_is_from": "OQMD"}, {"formula": "CuS", "space_group": "R-3m", "share_of_atoms": 0.138, "formation_energy_eV_per_atom": -0.291, "structure_is_from": "our own calculations"}, {"formula": "(NH4)2S5", "space_group": "P2_1/c", "share_of_atoms": 0.043, "formation_energy_eV_per_atom": -0.3, "structure_is_from": "the Materials Project"}], "energy_above_that_mixture_meV_per_atom": 256}, "measured": ["Measured at 298 K: a = 9.201 Å, b = 5.725 Å, c = 14.876 Å and β = 104.86° (Hao and Zhang, Crystal Growth & Design, 2007; COD 4503913). The relaxed volume is 6.8% smaller. In the measured cell, the relaxed fractional coordinates put every atom but H within 0.15 Å of its measured place, and every H within 0.31 Å. A measured place of H is often rough, above all where it was found with X-rays, which hardly see H and put it too near the atom that it is bonded to. One C atom's nearest N in the measured crystal lies at 1.15 Å, and in the relaxed one those two lie 1.17 Å apart. Either the calculation or the measurement may be at fault, since published coordinates are often much less sure than the cell."], "notes_on_the_results": {"notes": ["DFT reaches this structure both by itself and after a learned potential has taken the relaxation's first steps. No distortion of lower symmetry was looked for, except any that an order of spins or orbitals brings, so the crystal may be unstable against one.", "Its volume ends 7% smaller than in the measured structure from which it began. The calculation leaves out thermal and zero-point expansion.", "Through its 2 N and 2 S, Cu shares an edge with 1 Cu. That count leaves out C.", "The strongest bonds, judged by their lengths, form layers, and the shortest contact between those is H–S at 2.77 Å. Between atoms other than H it is C–C at 3.31 Å.", "The CuS in the mixture lies 8 meV per atom below a measured form, which is in space group P6_3/mmc (COD 9009723).", "No moments survive from a start with parallel spins.", "The band gap is direct, at the zone-boundary point k = (0, 0.5, 0). Here k is in the reciprocal axes of the conventional cell."]}, "run_times": {"relaxation_and_ground_state": ["The learned potential PET-MAD, first guess at the structure, which DFT may not use (58 atoms): 92 s on 4 vCPUs (AMD EPYC).", "r²SCAN+rVV10 single point, 2 runs (58 atoms, 12 k-points, spin-polarised): 13 to 16 s each on 16 vCPUs (AMD EPYC).", "r²SCAN+rVV10 relaxation, 4 runs (58 atoms): from 22 s (12 k-points, 6 steps) to 35 s (12 k-points, 12 steps) on 16 vCPUs (AMD EPYC), summing to 1.8 min.", "r²SCAN+rVV10 single point with band energies, 2 runs (58 atoms, 12 k-points): 10 s (bands at 11 k-points) and 17 s (bands at 44 k-points) on 16 vCPUs (AMD EPYC).", "Together these used 50 vCPU-minutes."]}}